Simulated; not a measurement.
{"formula": "Ni3Zn2As", "space_group": "R-3m", "property": "orbital make-up of the electronic states", "method": {"name": "r²SCAN, with Löwdin's projections of the states", "program": "our DFT code", "known_error": "In our tests on 61 crystals, our DFT code and VASP agreed within 0.05 eV on a centre and 1 point on a share nine times in ten, but another choice of orbitals often changes a share by 10 to 60% of itself, and typically moves a centre by 0.1 eV, or by 0.3 for an early metal's d and 0.7 for a metal's p."}, "notes": ["Our DFT code projects the states on free atoms' orbitals, made orthogonal by Löwdin's method, and our own script averages over energy, so counts and shares are approximate.", "A shell's centre is the mean energy of the middle 80% of its filled states, over all its element's atoms, and its marks are the means around their 10% and 90% points. Its count includes its share of the bonds, so a formally empty shell has one too.", "In our tests against measurement (in arXiv:1505.05245 and arXiv:2007.11150), r²SCAN put the d states of Zn and Cd 1.6 to 3.2 eV too high.", "Energies are from the Fermi level, and states are counted down to −12 eV, or −17 for Zn 3d, As 4s and As 4p. A shell may have gaps between its marks, so its centre is a mean and needn't be a level. Weight in a distant band can pull a mark far out, and the centre too.", "Densities of states are of both spins, and are converged to about 5%, except beside narrow peaks and in dips. Those at the Fermi level are averaged over about 0.1 eV, so beside a steep edge they take in its tail.", "The rest of the states lies in shells that aren't named, such as most elements' outer s, or in no orbital, as between the atoms. Most metals' empty p shells aren't projected on, so their neighbours' counts and shares take in part of that weight."], "values": {"filled_shells": {"Ni 3d": {"electrons_per_atom": 9.0, "centre_eV": -2.18, "lower_mark_eV": -4.0, "upper_mark_eV": -1.0}, "Zn 3d": {"electrons_per_atom": 10.0, "centre_eV": -7.65, "lower_mark_eV": -8.0, "upper_mark_eV": -7.1}, "As 4s": {"electrons_per_atom": 1.6, "centre_eV": -13.02, "lower_mark_eV": -14.0, "upper_mark_eV": -6.4}, "As 4p": {"electrons_per_atom": 4.0, "centre_eV": -5.74, "lower_mark_eV": -8.3, "upper_mark_eV": -1.9}}, "states_at_the_fermi_level_per_eV_per_atom": 0.6, "mean_states_per_eV_per_atom_in_ranges_from_the_fermi_level": {"−1.5 to 0 eV": 0.95, "−0.3 to 0 eV": 0.43, "0 to 0.3 eV": 0.6, "0 to 1.5 eV": 0.35}, "shares_at_the_fermi_level_percent": {"Ni 3d": 61, "As 4p": 11, "As 4s": 1, "the rest": 26}, "states_at_the_fermi_level_per_eV_per_atom_of_its_element": {"Ni 3d": 0.73, "Zn 3d": 0.007, "As 4s": 0.052, "As 4p": 0.39}}, "structure": {"cell": {"a": 4.951, "c": 10.648}, "sites": [["Ni", "9d", 0.5, 0, 0.5], ["Zn", "6c", 0, 0, 0.3786], ["As", "3a", 0, 0, 0]], "relaxed_in": "r²SCAN", "starting_structure": "a calculated one from the Alexandria database"}, "ground_state": {"method": "r²SCAN", "program": "our DFT code", "energy_above_hull_meV_per_atom": 108, "magnetic_order": "none"}, "notes_on_the_results": {"notes": ["Within 1.5 eV of the Fermi level the density of states, per eV and atom and averaged over about 0.1 eV, is highest (2.27) at −1.45 eV. Within 1.5 eV of the Fermi level it is lowest (0.24) at the upper end of that range."]}, "run_times": {"this_property": ["Our DFT code, r²SCAN single point with density of states (6 atoms, 9×9×9 k-mesh, 17×17×17 k-mesh for the density of states): 12 s on 16 vCPUs (AMD EPYC)."]}}